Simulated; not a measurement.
{"formula": "GaPSe2S2", "space_group": "C2", "property": "band gap", "method": {"name": "HSE06, without phonons or spin–orbit coupling, but for the values that name the coupling", "program": "dft", "known_error": "In our tests on 150 semiconductors to which it gave 1 to 4 eV, HSE06 missed the measured gap by 0.3 eV on average, and was up to about 1 eV too narrow in ionic ones."}, "notes": ["Coordinates of k are in the reciprocal axes of the conventional cell."], "structure": {"cell": {"a": 7.932, "b": 9.078, "c": 5.547, "beta": 133.96}, "sites": [["Ga", "2a", 0, 0, 0], ["P", "2b", 0, 0.2433, 0.5], ["Se", "4c", 0.2234, 0.3724, 0.474], ["S", "4c", 0.2223, 0.1263, 0.9402]], "relaxed_in": "r²SCAN+rVV10", "starting_structure": "a calculated one from the Open Quantum Materials Database"}, "values": {"band_gap_eV": 2.64, "gap_type": "indirect", "valence_top_at": "zone-boundary point k = (0, 0, 0.5)", "conduction_bottom_at": "zone-boundary point k = (0, 1, 0)", "least_direct_gap_eV": 2.95, "least_direct_gap_at": "zone-boundary point k = (0, 1, 0)", "band_gap_with_spin_orbit_eV": 2.63}, "ground_state": {"method": "r²SCAN+rVV10", "program": "dft", "energy_above_hull_meV_per_atom": 2, "band_gap_eV": 1.99, "magnetic_order": "none"}, "notes_on_the_results": {"notes": ["The gap with spin–orbit coupling is HSE06's, less the 0.01 eV that the coupling takes from the gap in r²SCAN on this structure."]}, "run_times": {"this_property": ["HSE06 single point with band energies (6 atoms, 4×4×4 k-mesh, bands at 1 k-point): 11 s on 16 vCPUs (AMD EPYC).", "r²SCAN single point, 2 runs (6 atoms): 9 s (4×4×4 k-mesh) and 15 s (256 k-points) on 4 vCPUs (AMD EPYC).", "r²SCAN single point with band energies, 3 runs (6 atoms, 4×4×4 k-mesh): from 8 s (bands at 29 k-points) to 21 s (bands at 144 k-points) on 4 vCPUs, summing to 38 s.", "r²SCAN+SOC single point with band energies (6 atoms, 4×4×4 k-mesh, with a search for the band edges over many further k-points): 15 s on 16 vCPUs (AMD EPYC).", "Together these used 11 vCPU-minutes.", "Of these, the runs added for a study of the band edges with spin–orbit coupling (methods run: r²SCAN, r²SCAN+SOC) used 8.1 vCPU-minutes.", "A calculation may also rest on runs that weren't added for it."]}}